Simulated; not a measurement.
{"property": "capture of carriers at a defect's level", "host": "wurtzite GaN", "formula": "GaN", "space_group": "P6_3mc", "defect": "Mg on a site of Ga next to a vacancy of N", "symbol": "Mg_Ga–v_N", "level": "(+1/0)", "series": ["Capture at the levels of Mg_Ga–v_N in wurtzite GaN", "Capture at the (+1/0) level of Mg_Ga in wurtzite GaN, alone and with a neighbouring defect", "Capture at the (+1/0) level of v_N in wurtzite GaN, alone and with a neighbouring defect"], "method": "Every value is calculated by DFT, and not measured, in our plane-wave PAW DFT code. Each is under its method's name: the screened hybrid HSE06; DD-r²SCAN, which is r²SCAN with a share of 1/ε∞ = 0.184 of unscreened exact exchange; the middle-range hybrid HISS; or plain r²SCAN, whose gap is too narrow. The cell has 156 sites, on r²SCAN's lattice, with one mean-value k-point and smooth cutoffs centred on 480 eV (HSE06 and HISS) and 510 eV (DD-r²SCAN and r²SCAN). Each charge's start came from a search of many sites, shapes and spins in r²SCAN and HSE06, on an earlier build. HSE06 relaxed those starts. To find two states that a downhill path joins, one charge's structure is then given the other charge and relaxed. Each method relaxed both states at those spins, and followed each along the line through the minima, with closed shells kept unpolarised. Lower electronic states were searched for at both minima's structures, and not at the other points. The points take a looser SCF tolerance than the default, which moved a test's energy by under 0.2 meV. Where the carrier leaves its orbital on the defect, the difference of the two curves is extended as a straight line. Levels have Kumagai and Oba's correction (Phys. Rev. B 89, 195205), and count from that method's own band edges. The ions beyond the cell are added, as a second vibration that a point charge displaces, to the relaxation energies, Huang–Rhys factors, light, barriers and cross-sections. Cross-sections follow Alkauskas, Yan and Van de Walle (Phys. Rev. B 90, 075202), on each method's anharmonic curves. All take HSE06's electron–phonon coupling with the bands within 26 meV of the edge, uncorrected for the cell's charge, and a point charge's Sommerfeld factor at HSE06's harmonic mean mass. That analysis is by our own code. There is no spin–orbit coupling, dispersion term, vibrational entropy or narrowing of the gap by vibrations.", "lab_check": {"result": "This kind missed most of the marks that were set before it was compared with measurements. Only its levels passed. The figures are HSE06's, mostly for Si, Ge and GaN, and no gate oxide or silicon nitride was checked.", "levels": "Passed in HSE06 and DD-r²SCAN, and missed in the other two. 55 of 57 were found, and missed by 0.13 eV on average (10% of the gap), and by up to 0.67. DD-r²SCAN's missed by 0.13, HISS's by 0.18 and r²SCAN's by 0.28. Differences within a host missed by 0.14 eV, which is 90% of their mean size, though those over 0.2 eV had the right sign in 93% of pairs. The only three in oxides (Ga₂O₃ and ZnO) were all about 0.4 eV too shallow (34 to 71% of their depth). HSE06's gaps of GaN and AlN are 8% too narrow, and the other hybrids' 5 to 16% too wide. Oxides' gaps may be further off.", "relaxation_energies": "Missed. 20 were too large by 0.17 eV on average (53% of the measured mean), as an offset and not a factor, and the other hybrids' were larger still. In GaN about 0.07 eV of that comes from how the measured ones are defined. Changes within a host were good to 28%, and those over 0.1 eV had the right sign in 96% of pairs. Ten phonon energies were 37% too low, largely as they leave out the ions beyond the cell.", "light": "Missed. All 16 energies were too low, by 0.45 eV on average (17%; DD-r²SCAN's missed by 12% and HISS's by 11%) and by up to 1.3 in ZnO, though changes over 0.2 eV within a host all had the right sign. Ten widths in GaN were within 11% on average, but their order was unreliable.", "cross_sections": "Missed badly. 30 of 44 got a value. The 16 that release under three times their relaxation energy were off by a median factor of 10, and by up to 10⁵. The other 14 were off by a median factor of about 6,000, and by up to 10¹⁰ or more, nearly all too low, as were all 7 at attractive centres.", "barriers": "Missed. The cross-sections' own had a value for only 11, which missed by 0.02 eV on average, or as much as their size. Of the 16 classical barriers on the curves, 8 were under 0.1 eV, and the rest were 0.12 to 2.3 eV. So a high barrier or a small cross-section here doesn't show that the real capture is slow."}, "known_error": "A random sample, of 69 levels of 25 defects, was repeated in HSE06 in a cell about twice as large, at one k-point. In gaps over 2 eV the levels moved by 0.3% of the gap on average, the relaxation energies by 1.5% of their mean and the barriers by 5% of theirs. In narrower gaps those were 1.3%, 7% and 27%, the last mostly in a few cases. Cross-sections typically moved under twofold, but at worst by over 10⁵ (in Ge). By the later, fuller set of those repeats, about one in nine distances between the minima, and one in seven Huang–Rhys factors, moved by 10% or more. Searching 26 crossings in all coordinates changed their barriers by about 20% of their mean, and lowered 5 by over 0.1 eV. In a small cell, VASP's HSE06 repeated 172 sums of the two relaxation energies to 0.3% of their mean in the wider gaps, and to 0.5% in the narrower. In one more it ended in another electronic state, and was 55% higher. A barrier that rests on an extended curve is rough. Searching 61 defects again, with three times the random moves, found a lower state at 7 of their 183 stable charges (4%).", "definitions": "Q is the mass-weighted distance along the straight line from the higher charge's minimum (x = 0) to the lower's (x = 1). A charge's relaxation energy is its energy at the other's structure above its own minimum. Its phonon energy is from the cell's curvature along Q about that minimum, and its Huang–Rhys factor counts the phonons in its relaxation. A barrier on the curves is the least classical energy at which the two states meet, with the carrier at its band's edge. Tunnelling or a crossing off the line can make a real activation energy far lower, and a repulsive centre's field adds to it. Marcus's is (released − λ)²/4λ, for the mean relaxation energy λ, where the two are within twofold. A capture is inverted if it releases more than the final charge's relaxation energy. Light's energies are vertical ones, between the level and that band's edge. They're given where they lie in the gap and both charges keep the carrier on the defect, and don't show that it glows. A width is at half height, for a Gaussian. It takes one vibration along the line for all those in the cell, and so is narrower than they would give wherever soft and stiff ones both take part. A cross-section is for direct capture by many phonons alone, into one final structure, and is the coefficient over √(3kT/m), with the density-of-states mass. It leaves out capture through excited or hydrogen-like states, other vibrations, Auger capture and light, so a real one can be far larger. The carrier is taken to be in its band, though many oxides trap holes by themselves. A host's atom between the sites, with an empty site beside it, has sometimes just swung aside by about 1 Å, with its bonds whole. A small v is a vacancy.", "notes_with_values_in_HSE06_unless_they_name_another_method": ["Some of these results are doubtful; see the notes after them."], "band_gap_eV": {"HSE06": 3.21, "DD-r²SCAN": 3.69, "HISS": 4.06, "r²SCAN": 2.36}, "level_above_valence_band_eV": {"HSE06": 0.79, "DD-r²SCAN": 1.06, "HISS": 1.25, "r²SCAN": 0.25}, "distance_between_the_minima_u½Å": {"HSE06": 3.58, "DD-r²SCAN": 3.61, "HISS": 3.67, "r²SCAN": 3.44}, "longest_move_of_an_atom_Å": {"HSE06": 0.26, "DD-r²SCAN": 0.26, "HISS": 0.27, "r²SCAN": 0.25}, "part_of_each_relaxation_energy_from_ions_beyond_the_cell_eV": 0.14, "states": [{"charge": 1, "net_spin_μB": 1, "structure_in_HSE06": "One Mg lies on a 4-fold site of Ga, with 3 N at 1.99 to 2.00 Å. A 4-fold site of N is empty, 2.06 Å from the Mg.", "relaxation_is_a_rough_one_from_an_extended_curve_in": "r²SCAN", "relaxation_energy_eV": {"HSE06": 0.84, "DD-r²SCAN": 0.88, "HISS": 0.98, "r²SCAN": 0.71}, "phonon_energy_meV": {"HSE06": 21, "DD-r²SCAN": 22, "HISS": 22, "r²SCAN": 20}, "Huang_Rhys_factor": {"HSE06": 35.0, "DD-r²SCAN": 36.0, "HISS": 39.0, "r²SCAN": 29.0}}, {"charge": 0, "net_spin_μB": 0, "structure_in_HSE06": "One Mg lies on a 4-fold site of Ga, with 3 N at 2.01 to 2.02 Å. A 4-fold site of N is empty, 1.99 Å from the Mg.", "relaxation_energy_eV": {"HSE06": 0.96, "DD-r²SCAN": 0.98, "HISS": 1.05, "r²SCAN": 0.88}, "phonon_energy_meV": {"HSE06": 25, "DD-r²SCAN": 25, "HISS": 25, "r²SCAN": 24}, "Huang_Rhys_factor": {"HSE06": 35.0, "DD-r²SCAN": 36.0, "HISS": 38.0, "r²SCAN": 32.0}}], "electron_capture": {"reaction": "Mg_Ga–v_N(+1) + e⁻ → Mg_Ga–v_N(0)", "centre": "attractive", "energy_released_eV": {"HSE06": 2.43, "DD-r²SCAN": 2.63, "HISS": 2.81, "r²SCAN": 2.12}, "Marcus's_barrier_eV": {"HSE06": 0.64, "DD-r²SCAN": 0.77, "HISS": 0.79, "r²SCAN": 0.55}, "emitted_light_eV": {"HSE06": 1.46, "DD-r²SCAN": 1.64, "HISS": 1.76, "r²SCAN": 1.24}, "its_width_at_0_K_eV": {"HSE06": 0.42, "DD-r²SCAN": 0.42, "HISS": 0.43, "r²SCAN": 0.41}, "absorbed_light_that_frees_the_carrier_eV": {"DD-r²SCAN": 3.51, "HISS": 3.79}, "doubts_on_the_cross_section": "An attractive centre often captures much faster through its hydrogen-like states.", "direct_multiphonon_cross_section_at_300_K_cm²": {"HSE06": 3.2e-19, "DD-r²SCAN": 1.2e-20, "HISS": 2.3e-21, "r²SCAN": 9e-18}, "its_range_among_the_hybrids_in_decades": 2.1, "in_HSE06": {"coupling_eV_per_u½Å": 0.061, "coupling_taken_at": "Mg_Ga–v_N(0)", "Sommerfeld_factor_at_300_K": 7.4, "coefficient_at_300_K_cm³_per_s": 8.5e-12, "cross_section_cm²": {"150 K": 1.3e-20, "450 K": 4.3e-18}, "its_activation_energy_near_300_K_eV": 0.16}}, "hole_capture": {"reaction": "Mg_Ga–v_N(0) + h⁺ → Mg_Ga–v_N(+1)", "centre": "neutral", "energy_released_eV": {"HSE06": 0.79, "DD-r²SCAN": 1.06, "HISS": 1.25, "r²SCAN": 0.25}, "barrier_rests_on_an_extended_curve_in": "DD-r²SCAN and HISS", "barrier_on_the_curves_eV": {"HSE06": 0.0, "DD-r²SCAN": 0.01, "HISS": 0.02, "r²SCAN": 0.09}, "Marcus's_barrier_eV": {"HSE06": 0.0, "DD-r²SCAN": 0.0, "HISS": 0.01, "r²SCAN": 0.09}, "emitted_light_eV": {"DD-r²SCAN": 0.18, "HISS": 0.27}, "absorbed_light_that_frees_the_carrier_eV": {"HSE06": 1.75, "DD-r²SCAN": 2.05, "HISS": 2.3, "r²SCAN": 1.13}, "direct_multiphonon_cross_section_at_300_K_cm²": {"HSE06": 4.5e-15, "DD-r²SCAN": 3.7e-15, "HISS": 2.7e-15, "r²SCAN": 1.2e-16}, "its_range_among_the_hybrids_in_decades": 0.2, "in_HSE06": {"coupling_eV_per_u½Å": 0.011, "coupling_taken_at": "Mg_Ga–v_N(+1)", "Sommerfeld_factor_at_300_K": 1.0, "coefficient_at_300_K_cm³_per_s": 4.5e-08, "cross_section_cm²": {"150 K": 7.7e-15, "450 K": 3.2e-15}, "its_activation_energy_near_300_K_eV": -0.02}}, "agreement_between_methods": {"the_level_lies": {"in the gap's lower half": "HSE06, DD-r²SCAN, HISS and r²SCAN"}, "the_lower_barrier_on_the_curves_is": {"the hole's": "HSE06, DD-r²SCAN, HISS and r²SCAN"}, "the_electron's_capture_is": {"inverted": "HSE06, DD-r²SCAN, HISS and r²SCAN"}, "the_hole's_capture_is": {"not inverted": "HSE06 and r²SCAN", "inverted": "DD-r²SCAN and HISS"}, "range_of_λ_among_the_hybrids_as_percent_of_its_mean": 12}, "atoms_in_HSE06": {"orbital_that_takes_the_carrier": "By Löwdin's projections at x = 0.5 and one k-point, which can make like atoms differ, it has 18% on Ga1 (mostly p), 18% on Ga2 (mostly p) and 15% on Ga3 (mostly p), and 7% on the half of the atoms that is furthest from the defect.", "bonds_and_near_distances_that_change_most_Å_from_+1_to_0": ["Ga3–Ga2 3.551 → 3.148", "Ga3–Ga1 3.550 → 3.148", "Ga2–Ga1 3.490 → 3.122", "N4–Ga3 1.888 → 1.937", "Ga1–N6 1.903 → 1.951", "Ga2–N8 1.903 → 1.951", "N7–Ga2 1.897 → 1.945", "N5–Ga1 1.897 → 1.944", "Ga3–N9 1.889 → 1.929"], "shortest_distances_between_a_vacancy's_neighbours_Å": ["Ga–Ga 3.49 → 3.12 (3.18 in the perfect crystal)", "Ga–Mg 3.44 → 3.22 (3.18 in the perfect crystal)", "Ga–Mg 3.44 → 3.22 (3.18 in the perfect crystal)", "Ga–Ga 3.55 → 3.15 (3.18 in the perfect crystal)", "Ga–Ga 3.55 → 3.15 (3.18 in the perfect crystal)", "Ga–Mg 3.48 → 3.22 (3.18 in the perfect crystal)"], "columns": "atom | place at x = 0, in Å from the defect's middle | move to x = 1, in Å | moments at x = 0 and 1, in μB | Bader charges likewise", "nearest_atoms": ["Mg1 | 0.00 -0.98 0.33 | 0.00 0.07 -0.03 | 0.10 0.00 | 1.65 1.66", "N1 | -1.67 -1.81 -0.36 | 0.01 0.00 0.01 | 0.01 0.00 | -1.82 -1.82", "N2 | 1.67 -1.81 -0.36 | -0.01 0.00 0.00 | 0.01 0.00 | -1.82 -1.82", "N3 | 0.00 -0.85 2.33 | 0.00 0.00 -0.01 | 0.01 0.00 | -1.82 -1.81", "Ga1 | -1.74 1.99 0.37 | 0.18 -0.08 -0.08 | 0.17 0.00 | 1.35 1.21", "Ga2 | 1.75 1.99 0.37 | -0.18 -0.08 -0.08 | 0.17 0.00 | 1.35 1.21", "Ga3 | 0.00 0.98 -2.55 | 0.00 0.03 0.26 | 0.12 0.00 | 1.46 1.28", "N4 | 0.00 -0.88 -2.90 | 0.00 0.03 0.03 | 0.02 0.00 | -1.67 -1.68", "N5 | -3.18 0.97 -0.34 | 0.03 0.01 0.00 | 0.03 0.00 | -1.67 -1.67", "N6 | -1.59 1.90 2.27 | 0.01 -0.01 -0.03 | 0.03 0.00 | -1.67 -1.67", "N7 | 3.18 0.97 -0.34 | -0.03 0.01 0.00 | 0.03 0.00 | -1.67 -1.67", "N8 | 1.59 1.90 2.27 | -0.01 -0.01 -0.03 | 0.03 0.00 | -1.67 -1.67", "N9 | 1.60 1.90 -2.92 | -0.01 0.00 0.01 | 0.03 0.00 | -1.67 -1.68"]}, "curves_in_HSE06": {"columns": "x | Q in u½Å | the cell's energy in eV above its own minimum, of Mg_Ga–v_N(+1) | of Mg_Ga–v_N(0). Brackets mark a point that the curve leaves out, as one charge's electrons are changing their state there or before it, and a dash one that wasn't obtained.", "points": ["-2.06 | -7.37 | 2.577 | (5.452)", "-1.48 | -5.30 | 1.385 | (4.064)", "-0.95 | -3.40 | 0.588 | 2.751", "-0.45 | -1.60 | 0.135 | 1.628", "0.00 | 0.00 | 0.000 | 0.821", "0.25 | 0.90 | 0.044 | 0.476", "0.50 | 1.79 | 0.175 | 0.218", "0.75 | 2.69 | 0.396 | 0.056", "1.00 | 3.58 | 0.700 | 0.000", "1.40 | 5.01 | (1.121) | 0.153", "1.78 | 6.38 | – | 0.618", "2.15 | 7.72 | – | 1.422", "2.53 | 9.06 | – | 2.631"]}, "host_crystal": {"primitive_cell_Å": ["3.1839 0.0000 0.0000", "-1.5920 2.7574 0.0000", "0.0000 0.0000 5.1846"], "supercell_matrix": [[3, -1, 1], [-2, -3, 2], [1, -2, -2]], "nearest_image_Å": 12.6, "means_over_directions_in_r²SCAN": {"optical_permittivity": 5.43, "static_permittivity": 9.95, "mean_longitudinal_optical_phonon_meV": 91}, "masses_of_one_band_and_valley_in_HSE06": {"electron": {"density_of_states": 0.2, "harmonic_mean": 0.2}, "hole": {"density_of_states": 1.4, "harmonic_mean": 0.51}}}, "notes_on_the_results": {"notes_with_values_in_HSE06_unless_they_name_another_method": ["Mg_Ga–v_N(+1) is never the lowest charge (a negative U), by at least 0.02 eV: +2 and 0 are equal at 0.81 eV from the valence band's edge."]}, "run_times": ["HSE06 relaxation and search for lower electronic states in our DFT code, 3 runs (155 atoms): 20 to 22 s each on one H100.", "HSE06 in our DFT code: both charges' relaxations, the points of both curves, and the searches for lower electronic states (155 atoms): 142 s on one H100.", "HSE06 relaxation of the perfect supercell, and band edges in the primitive cell, in our DFT code (156 atoms): 19 s on one H200.", "HSE06 electron–phonon couplings with the band edges in our DFT code (155 atoms): 122 s on one H100.", "DD-r²SCAN in our DFT code: both charges' relaxations, the points of both curves, and the searches for lower electronic states (155 atoms): 172 s on one H100.", "DD-r²SCAN relaxation of the perfect supercell, and band edges in the primitive cell, in our DFT code (156 atoms): 17 s on one H200.", "HISS in our DFT code: both charges' relaxations, the points of both curves, and the searches for lower electronic states (155 atoms): 188 s on one H100.", "HISS relaxation of the perfect supercell, and band edges in the primitive cell, in our DFT code (156 atoms): 28 s on one H200.", "r²SCAN in our DFT code: both charges' relaxations, the points of both curves, and the searches for lower electronic states (155 atoms): 849 s on 32 vCPUs (AMD EPYC 9755).", "r²SCAN relaxation of the perfect supercell, and band edges in the primitive cell, in our DFT code (156 atoms): 12 s on one H200."]}